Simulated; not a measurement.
{"formula": "Sc2BiSe", "space_group": "R-3m", "property": "Bader charges", "method": {"name": "r²SCAN, with Bader's analysis of the density", "program": "our DFT code", "known_error": "In our tests on over 100 crystals, our DFT code's and VASP's mean charges of an element differed by 0.01 e in the median, and by about 0.3 e at most, in perchlorates, where our DFT code's match a calculation with all the electrons."}, "notes": ["A Bader charge is not an oxidation state: in a salt it's usually smaller, and in an alloy it also counts how the atoms share the space.", "Our own script averages the atoms' charges, and gives any maximum of the density on a bond between two like atoms of a non-metal or metalloid to those atoms.", "Electrons between the atoms, as in an electride, count as an atom's unless the density has a maximum there.", "The values leave out spin–orbit coupling."], "structure": {"cell": {"a": 4.028, "c": 20.115}, "sites": [["Sc", "6c", 0, 0, 0.242], ["Bi", "3a", 0, 0, 0], ["Se", "3b", 0, 0, 0.5]], "relaxed_in": "r²SCAN", "starting_structure": "a calculated one from the Alexandria database"}, "values": {"mean_charges_e": {"Sc": 1.56, "Bi": -1.53, "Se": -1.58}, "mean_basin_volumes_Å3": {"Sc": 12.2, "Bi": 38.6, "Se": 31.2}}, "ground_state": {"method": "r²SCAN", "program": "our DFT code", "energy_above_hull_meV_per_atom": 53, "magnetic_order": "none"}, "run_times": {"this_property": ["Our DFT code, r²SCAN single point with Bader charges (4 atoms, 2,704 k-points): 16 s on 4 vCPUs (AMD EPYC)."]}}